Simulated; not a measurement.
{"formula": "BaNi2As2", "space_group": "I4/mmm", "property": "surface energy and work function", "of": {"face": "(1 0 3)", "termination": "Ni, with As at 0.62 Å beneath it as cut"}, "method": {"name": "r²SCAN on a slab", "program": "dft", "known_error": "In our r²SCAN tests, work functions were 0.2 eV too low on average and up to 0.7 (37 faces of 16 crystals), and five elements' mean surface energies within 21% of measurement; compounds' are untested."}, "notes": ["Those differ slightly, which adds to the error of any difference between the runs, and can by itself fail a check.", "The slab has no spin, so any moment that Ni would take up at the face is left out.", "The surface stress is rough: in our test on one face of a metal, it went from 0.8 to 1.9 N/m with the mesh and the thickness.", "The cut breaks 11.4 Ba–As (3.45 Å), 5.7 Ni–As (2.34 Å) and 5.7 Ni–Ni (2.90 Å) bonds per nm², for the two new faces together.", "The slab is bare and stoichiometric. A learned potential (PET-OMat) chose its cut and starting positions, from which r²SCAN relaxed it, with its middle held. A reconstruction may have been missed, and no other thickness was tried."], "structure": {"cell": {"a": 4.098, "c": 11.97}, "sites": [["Ba", "2a", 0, 0, 0], ["Ni", "4d", 0, 0.5, 0.25], ["As", "4e", 0, 0, 0.3438]], "relaxed_in": "r²SCAN", "starting_structure": "a calculated one from the Materials Project", "slab": {"atoms": 30, "thickness_A": 17.2, "surface_cell": {"a": 4.1, "b": 8.82, "gamma": 103.4}}}, "values": {"surface_energy_J_per_m2": 0.59, "work_function_eV": 3.56, "tensile_surface_stress_averaged_over_directions_N_per_m": 0.2, "outer_atoms_move_out_from_slab_middle_A": {"Ni": -0.54}}, "ground_state": {"method": "r²SCAN", "program": "dft", "energy_above_hull_meV_per_atom": 0, "magnetic_order": "none"}, "run_times": {"this_property": ["The learned potential PET-OMat, first guess at the structure, which DFT may not use (5 atoms): 8 s on 4 vCPUs (AMD EPYC).", "The learned potential PET-OMat, screening and relaxations of candidate slabs, 3 runs (at most 112 atoms): from 67 s (1 face) to 2.9 min (12 faces) on 16 vCPUs, summing to 5.3 min.", "r²SCAN relaxation in a fixed cell (30 atoms, 45 k-points, cell with vacuum, 5 steps): 54 s on 16 vCPUs (AMD EPYC).", "r²SCAN single point, 3 runs: from 81 s (10 atoms, 1,100 k-points) to 4.8 min (30 atoms, 98 k-points, cell with vacuum) on 4 vCPUs, summing to 7.9 min.", "r²SCAN relaxation in a fixed cell, 3 runs (cell with vacuum): from 38 s (20 atoms, 81 k-points, 4 steps) to 2.8 min (40 atoms, 30 k-points, 5 steps) on 16 vCPUs (Intel Xeon), summing to 4.5 min.", "r²SCAN single point (30 atoms, 100 k-points, cell with vacuum): 2.6 min on 16 vCPUs (Intel Xeon).", "r²SCAN single point, 3 runs: from 49 s (10 atoms, 1,071 k-points) to 3.1 min (40 atoms, 63 k-points, cell with vacuum) on 16 vCPUs (Intel Xeon), summing to 5.2 min.", "r²SCAN single point (5 atoms, 3,332 k-points): 1.7 min on 4 vCPUs (Intel Xeon).", "Together these used 5.6 vCPU-hours.", "These runs were for 4 cuts of its faces together."]}}